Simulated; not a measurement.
{"series": "Exchange of hydroxide, oxide or water for Cl⁻, and a proton, to give Mo(VI) with n × chloride, at a net charge of 0", "what_changes": "the number of ligands, n", "about": "These values are gathered from the members' own records, and the series may have further members that aren't given here. A pair of members is compared in the methods that have both. The methods disagree on it if two put it in opposite orders, each by more than any stated margin, and it's otherwise too close to tell if one is within that margin. Signs are counted likewise. A percentage is null where the mean size is within the margin. Agreement between methods doesn't show that they're right.", "quantities": [{"quantity": "log₁₀ K of exchange, with 12 outer waters", "methods_and_checks": ["Single points in def2-TZVPD and SMD water, with any CCSD(T) in a local approximation (DLPNO) and near its basis limit, on B3LYP-D4's structures and vibrations of the lowest forms that a learned potential proposed, at 25 °C. Any CCSD(T) has ωB97M-V's outer waters. All methods share their arrangements, which scatter by about 6 kJ/mol a solute, so small differences between members may be chance. We found too few measured constants of this sort to check it. As a rough guide, this is the check of our binding constants. Against 553 binding constants that were measured, or follow from measured constants, ωB97M-V's values with 12 outer waters were 2.5 powers of ten off on average (50% of their mean size), with a mean error of +1.8.", "The local approximation can err more for a metal's oxo ions than for other species. On seven such reactions it was within 0.04 eV of canonical CCSD(T) for four, and off by 1.0, 2.2 and 2.3 powers of ten for the rest, the last being for HMnO₄'s pKa with no outer waters, which it puts at −2.0 against the canonical −4.3 (about 50% off)."], "members": [{"member": "n = 1", "note": "[MoO₂(OH)₂(H₂O)] + Cl⁻ + H⁺ ⇌ [MoO₂Cl(OH)(H₂O)₂].", "ωB97M-V": 2.3, "PBE0-D3(BJ)": -0.3, "r²SCAN-D4": 0.0}, {"member": "n = 2", "note": "[MoO₂Cl(OH)(H₂O)₂] + Cl⁻ + H⁺ ⇌ [MoO₂Cl₂(H₂O)₂] + H₂O.", "ωB97M-V": -6.1, "r²SCAN-D4": -9.5}]}, {"quantity": "log₁₀ K of exchange, with no outer waters", "methods_and_checks": ["Single points in def2-TZVPD and SMD water, with any CCSD(T) in a local approximation (DLPNO) and near its basis limit, on B3LYP-D4's structures and vibrations of the lowest forms that a learned potential proposed, at 25 °C. Each species' form was chosen by ωB97M-V, allowing for outer waters, and so needn't be its lowest without them, or in another method. We found too few measured constants of this sort to check it. As a rough guide, this is the check of our binding constants. Against 553 binding constants that were measured, or follow from measured constants, ωB97M-V's values with no outer waters were 9.3 powers of ten off on average (185% of their mean size), with a mean error of +9.3.", "The local approximation can err more for a metal's oxo ions than for other species. On seven such reactions it was within 0.04 eV of canonical CCSD(T) for four, and off by 1.0, 2.2 and 2.3 powers of ten for the rest, the last being for HMnO₄'s pKa with no outer waters, which it puts at −2.0 against the canonical −4.3 (about 50% off)."], "members": [{"member": "n = 1", "note": "[MoO₂(OH)₂(H₂O)] + Cl⁻ + H⁺ ⇌ [MoO₂Cl(OH)(H₂O)₂].", "ωB97M-V": 2.8, "PBE0-D3(BJ)": 5.2, "r²SCAN-D4": 4.8}, {"member": "n = 2", "note": "[MoO₂Cl(OH)(H₂O)₂] + Cl⁻ + H⁺ ⇌ [MoO₂Cl₂(H₂O)₂] + H₂O.", "ωB97M-V": 3.0, "PBE0-D3(BJ)": 6.2, "r²SCAN-D4": 4.4, "LC-ωPBE-D3(BJ)": 6.2}]}, {"quantity": "the product's shortest bond from the centre to that ligand, in Å", "methods_and_checks": ["B3LYP-D4 in C-PCM water, with no outer waters. Each species' form was chosen by ωB97M-V, allowing for outer waters, and so needn't be its lowest without them, or in another method."], "members": [{"member": "n = 1", "note": "In [MoO₂Cl(OH)(H₂O)₂].", "B3LYP-D4": 2.412}, {"member": "n = 2", "note": "In [MoO₂Cl₂(H₂O)₂].", "B3LYP-D4": 2.365}]}]}